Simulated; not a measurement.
{"title": "On amorphous ZrF₄, one Zr atom takes 1 I in exchange for the surface's halide", "sort": "ligand exchange", "process": "A model of a step in thermal atomic layer etching. Materials and reagents are varied systematically, so this pair needn't be a known or workable etch.", "surface": "amorphous ZrF₄. The reacting atom is one of the top Zr atoms, chosen for its low coordination. It starts with 6 F as neighbours, of which 1 F is terminal.", "notation": "Each energy is that of its equation's right side less the left, so it's negative where energy is released. What isn't in square brackets is a gas.", "series": [{"series": "On fluorides and fluorinated surfaces, a metal atom takes 1 I in exchange for the surface's halide", "what_changes": "the surface", "here": "amorphous ZrF₄"}, {"series": "On surfaces of ZrF₄, a metal atom takes 1 I in exchange for the surface's halide", "what_changes": "the face or the site", "here": "amorphous ZrF₄"}, {"series": "On amorphous ZrF₄, one Zr atom takes 1 of an anionic ligand in exchange for the surface's halide", "what_changes": "the ligand", "here": "I"}, {"series": "On amorphous ZrF₄, one Zr atom takes one I after another", "what_changes": "their number", "here": 1}], "method": {"slab": "The slab is the lowest of 16 melts that were quenched within about 25 ps by the learned potential PET-MAD with D3(BJ). Both its sides were relaxed in r²SCAN+rVV10 before its lowest atoms were held. For this record DFT relaxed all but the 29 held atoms of the slab's 105 (Zr₂₁F₈₄), in a periodic cell of 11.80 by 11.80 Å at 90° (1.39 nm²) that is 32.5 Å high.", "dft": "Plane-wave PAW DFT in our DFT code, with a cutoff of 570 eV (around which the plane waves fade out), the Γ point alone, Gaussian smearing of 0.02 eV and a dipole correction. Each gas is one molecule in a box, at the same cutoff. Structures were converged on r²SCAN+rVV10's own forces, to 0.03 eV/Å unless a doubt says otherwise, by our optimiser, in which a learned potential only chooses the next point. Each energy is then a single point with a search for lower electronic states, magnetic ones included. The values in HSE06-D3(BJ), rev-vdW-DF2, RPBE and ωB97M-V are such single points on r²SCAN+rVV10's structures, and not those methods' own minima or saddles. RPBE has no dispersion term, so can put a state that dispersion binds, as it does a large adsorbed molecule, far too high.", "search": "Each changed surface was searched with the potential PET-MAD-S 1.6, learned from r²SCAN without spin, with D3(BJ) added, in 144 to 480 relaxations from random starts, short hot dynamics, ligands placed anew and hops of anions. Only forms in which every ligand is whole and bonded to the reacting atom, and no other metal atom has moved by over 1.6 Å, were counted. Those counts include a deeper search, from new starts and with more moves of anions, for the surface without its Zr atom and 4 F. Molecules' shapes and spins were searched with the learned potential OrbMol-v2. DFT relaxed the lowest one or few of each, and its own lowest is given. A lower form may exist."}, "known_errors": ["This sort missed our check against the temperatures at which chlorosilanes and TiCl₄ begin to etch fluoride powders, which tests only an order. Over 17 cases, the energy of an atom's whole removal from one flat face in r²SCAN+rVV10 put 28 of 38 like pairs (74%) in the measured order, where the mark was 75% and chance gives 50%. Those cases rest on seven slabs, and no other ligand or sort of surface was tested.", "Those repeats were made without any deeper search. On halides, slabs with 1.5 to 2.1 times the atoms changed 12 cases' energies by 0.076 eV on average (2.1% of their mean size), and by at most 0.22. VASP, on the same structures and where it found the same total moments, changed 26 cases' energies by 0.035 eV on average (1.3% of their mean size), and by at most 0.18. A finer k-mesh changed 24 cases' energies by 0.007 eV on average (0.2% of their mean size), and by at most 0.08.", "With two or more ligands on the atom, one search alone can miss a far lower form. ", "Molecules and crystals passed our check of the changes between like cases, against measured or tabulated enthalpies, which include the vibrations that these energies lack. r²SCAN+rVV10's mean errors, with their shares of the enthalpies' mean size, were 0.17 eV (5%) for 19 sublimations of halides, 0.10 eV (9%) for 13 gaseous dimers and adducts, 0.31 eV (33%) for 9 gas reactions that each exchange two to four F for Cl (half of it from InF₃ alone) and 0.33 eV (35%) for 4 reactions that form gaseous acetylacetonates. In the first two groups its values mostly lie above the enthalpies. On r²SCAN+rVV10's structures the four shares were 4, 8, 50 and 52% in HSE06-D3(BJ); 11, 10, 39 and 46% in rev-vdW-DF2; 43, 42, 41 and 53% in RPBE; 4, 5, 35 and 24% in ωB97M-V.", "Energies are electronic ones, extrapolated to no smearing, with no zero-point, thermal or entropy terms and no spin–orbit coupling. They hold for this slab and coverage, and the slab's size wasn't varied for this case.", "These are differences between minima. No barrier was calculated, nor any decomposition of the ligands, and each gas is the one written molecule, though some would condense or form larger ones."], "doubts": ["An amorphous surface has many unlike sites, and this is one site of one small model."], "values": [{"quantity": "energy to take up the last ligand from its acid", "definition": "[the starting surface] + HI → [the surface with 1 I on its Zr atom and 1 F fewer] + HF", "eV": {"r²SCAN+rVV10": 0.37, "HSE06-D3(BJ)": 0.24, "rev-vdW-DF2": 0.41, "RPBE": 0.5, "ωB97M-V": 0.44}, "agreement": "The 4 methods with dispersion agree on the sign, and span 0.20 eV, or 54% of r²SCAN+rVV10's value. RPBE, without dispersion, has the same sign as r²SCAN+rVV10."}, {"quantity": "energy for the atom to leave with its ligands", "definition": "[the surface with 1 I on its Zr atom and 1 F fewer] → [the surface without its Zr atom and 4 F] + ZrF₃I", "eV": {"r²SCAN+rVV10": 2.91, "HSE06-D3(BJ)": 2.73, "rev-vdW-DF2": 2.35, "ωB97M-V": 2.89}}, {"quantity": "energy for the atom to leave as its plain halide", "definition": "[the starting surface] → [the surface without its Zr atom and 4 F] + ZrF₄", "eV": {"r²SCAN+rVV10": 2.97, "HSE06-D3(BJ)": 2.73, "rev-vdW-DF2": 2.39, "ωB97M-V": 2.97}}, {"quantity": "energy of the whole removal from this site", "definition": "[the starting surface] + HI → [the surface without its Zr atom and 4 F] + ZrF₃I + HF", "eV": {"r²SCAN+rVV10": 3.28, "HSE06-D3(BJ)": 2.97, "rev-vdW-DF2": 2.76, "ωB97M-V": 3.33}}, {"quantity": "energy to take up the last ligand from another reagent", "definition": "[the starting surface] + SiI₄ → [the surface with 1 I on its Zr atom and 1 F fewer] + SiFI₃", "eV": {"r²SCAN+rVV10": -0.2, "HSE06-D3(BJ)": -0.14, "rev-vdW-DF2": -0.09, "RPBE": 0.01, "ωB97M-V": -0.13}, "agreement": "The 4 methods with dispersion agree on the sign, and span 0.11 eV, or 55% of r²SCAN+rVV10's value."}, {"quantity": "energy of the whole removal from this site by that reagent", "definition": "[the starting surface] + SiI₄ → [the surface without its Zr atom and 4 F] + ZrF₃I + SiFI₃", "eV": {"r²SCAN+rVV10": 2.71, "HSE06-D3(BJ)": 2.59, "rev-vdW-DF2": 2.26, "ωB97M-V": 2.75}}], "states": {"about": "All of these are r²SCAN+rVV10's, unless a key names another method. An atom's number is its place in the cell, and a bonded neighbour is any atom within about 1.3 times the sum of the covalent radii. A slab's gap and edges are those of the whole thin slab at its k-points, surface states and underside included, so they aren't the material's own. Where a molecule has no bound empty level, its LUMO is a state of its box. The dipole is the whole cell's, and is positive where its positive end is on top. Numbers differ from state to state. Positions are those of the reacting atom, its ligands and their bonded neighbours, or of the atoms around a vacancy, with the vacuum along +z.", "each": [{"state": "the starting surface", "formula": "Zr₂₁F₈₄", "bonded_neighbours_Å": {"Zr91": "F26 1.87, F61 2.02, F31 2.03, F56 2.04, F35 2.05, F71 2.12"}, "bonds_that_tie_it_to_the_surface_Å": {"Zr91": [2.02, 2.03, 2.04, 2.05, 2.12]}, "bader_charges_e": {"Zr91": 2.89}, "gap_eV": {"r²SCAN+rVV10": 5.57, "HSE06-D3(BJ)": 7.06}, "band_edges_from_the_vacuum_eV": {"r²SCAN+rVV10": {"highest_filled": -10.66, "lowest_empty": -5.09}, "HSE06-D3(BJ)": {"highest_filled": -11.84, "lowest_empty": -4.78}}, "dipole_e_Å": -0.31, "positions_Å": "F26 0.28 5.49 17.56; F31 -1.58 5.10 15.17; F35 2.39 5.20 15.39; F56 0.40 7.38 15.39; F61 0.55 3.36 15.47; F71 0.56 5.50 13.59; Zr91 0.37 5.36 15.69"}, {"state": "the surface with 1 I on its Zr atom and 1 F fewer", "formula": "Zr₂₁IF₈₃", "other_starts_relaxed_by_dft_lie_higher_by_eV": [0.22, 0.36, 0.37], "bonded_neighbours_Å": {"Zr90": "F60 2.02, F30 2.03, F55 2.04, F34 2.05, F70 2.11, I105 2.69"}, "bonds_that_tie_it_to_the_surface_Å": {"Zr90": [2.02, 2.03, 2.04, 2.05, 2.11]}, "ligands'_bonds_to_metal_atoms_Å": ["I: I105–Zr90 2.69"], "rise_from_its_starting_place_Å": 0.0, "bader_charges_e": {"Zr90": 2.7, "I105": -0.47}, "gap_eV": {"r²SCAN+rVV10": 3.13, "HSE06-D3(BJ)": 3.89}, "band_edges_from_the_vacuum_eV": {"r²SCAN+rVV10": {"highest_filled": -8.01, "lowest_empty": -4.88}, "HSE06-D3(BJ)": {"highest_filled": -8.46, "lowest_empty": -4.57}}, "dipole_e_Å": -0.15, "positions_Å": "F30 -1.58 5.11 15.15; F34 2.38 5.20 15.37; F55 0.41 7.37 15.34; F60 0.54 3.37 15.44; F70 0.55 5.49 13.59; Zr90 0.36 5.36 15.69; I105 0.17 5.56 18.37"}, {"state": "HI", "formula": "HI", "bonded_neighbours_Å": {"H1": "I2 1.61"}, "bader_charges_e": {"H1": -0.06, "I2": 0.06}}, {"state": "HF", "formula": "HF", "bonded_neighbours_Å": {"H1": "F2 0.92"}, "bader_charges_e": {"H1": 0.72, "F2": -0.72}}, {"state": "the surface without its Zr atom and 4 F", "formula": "Zr₂₀F₈₀", "other_starts_relaxed_by_dft_lie_higher_by_eV": [0.04, 0.15, 0.18, 0.2], "bonded_neighbours_Å": {"F26": "Zr81 1.88", "F67": "Zr86 2.07, Zr82 2.27", "Zr81": "F26 1.88, F5 2.03, F22 2.06, F23 2.13, F55 2.13, F24 2.14, F15 2.39", "Zr82": "8 F at 1.87 to 2.27", "Zr86": "8 F at 2.04 to 2.71", "F34": "Zr90 1.88", "Zr100": "F20 1.88, F30 1.91, F47 2.07, F39 2.08, F45 2.10, F68 2.21", "Zr91": "F40 1.86, F33 2.06, F15 2.08, F19 2.12, F18 2.14, F1 2.26, F58 2.27"}, "gap_eV": {"r²SCAN+rVV10": 5.75, "HSE06-D3(BJ)": 7.24}, "dipole_e_Å": -0.05, "positions_Å": "F26 10.08 4.78 15.34; F34 16.35 15.96 15.55; F67 12.20 6.80 13.77; Zr81 9.21 3.91 13.92; Zr82 11.97 9.03 14.14; Zr86 11.76 6.28 11.81; Zr91 7.92 8.02 14.15; Zr100 13.15 12.91 14.83"}, {"state": "ZrF₃I", "formula": "ZrIF₃", "bonded_neighbours_Å": {"Zr1": "F4 1.89, F3 1.89, F2 1.89, I5 2.72"}, "bader_charges_e": {"Zr1": 2.59, "F2": -0.68, "F3": -0.68, "F4": -0.68, "I5": -0.56}, "homo_lumo_gap_eV": {"r²SCAN+rVV10": 4.82, "HSE06-D3(BJ)": 5.56}, "positions_Å": "Zr1 8.31 8.23 7.94; F2 8.45 9.50 6.54; F3 8.22 6.51 7.18; F4 9.87 8.34 9.01; I5 6.10 8.72 9.45"}, {"state": "ZrF₄", "formula": "ZrF₄", "bonded_neighbours_Å": {"Zr1": "F5 1.90, F3 1.90, F2 1.90, F4 1.90"}, "bader_charges_e": {"Zr1": 2.75, "F5": -0.69}}, {"state": "SiI₄", "formula": "SiI₄", "bonded_neighbours_Å": {"Si1": "I5 2.44, I3 2.44, I2 2.44, I4 2.44"}, "bader_charges_e": {"Si1": 2.04, "I5": -0.51}}, {"state": "SiFI₃", "formula": "SiI₃F", "bonded_neighbours_Å": {"Si1": "F2 1.58, I5 2.42, I3 2.42, I4 2.42"}, "bader_charges_e": {"Si1": 2.5, "F2": -0.87, "I5": -0.54}}]}, "run_times": ["r²SCAN+rVV10 relaxation in our DFT code, with the learned potential PET-MAD choosing the steps, 15 runs (100 to 105 atoms): 66 to 453 s each on 16 vCPUs (AMD EPYC, Intel Xeon).", "r²SCAN+rVV10 single point in our DFT code, with a search for lower electronic states, 15 runs (100 to 105 atoms): 83 to 688 s each on 16 vCPUs (AMD EPYC, AMD EPYC 9755, Intel Xeon).", "search for low forms with the learned potential PET-MAD and D3(BJ), 6 runs (100 to 105 atoms): 1,433 to 4,433 s each on 16 vCPUs (AMD EPYC, Intel Xeon).", "rev-vdW-DF2 single point in our DFT code, with a search for lower electronic states, 4 runs (100 to 105 atoms): 84 to 153 s each on 16 vCPUs (AMD EPYC, AMD EPYC 9755, Intel Xeon).", "RPBE single point in our DFT code, with a search for lower electronic states, 4 runs (100 to 105 atoms): 38 to 105 s each on 16 vCPUs (AMD EPYC, Intel Xeon).", "HSE06-D3(BJ) single point in our DFT code, with a search for lower electronic states, 4 runs (100 to 105 atoms): 17 to 23 s each on one H100.", "ωB97M-V single point in our DFT code, with a search for lower electronic states, 4 runs (100 to 105 atoms): 43 to 83 s each on one H100.", "search for a molecule's low forms with the learned potential OrbMol-v2, 6 runs (2 to 5 atoms): 9 to 17 s each on 8 vCPUs (AMD EPYC, Intel Xeon).", "r²SCAN+rVV10 relaxation of a molecule in our DFT code, with the learned potential OrbMol-v2 choosing the steps, 6 runs (2 to 5 atoms): 12 to 20 s each on 16 vCPUs (AMD EPYC).", "r²SCAN+rVV10 single point of a molecule in our DFT code, with a search for lower electronic states, 6 runs (2 to 5 atoms): 32 to 153 s each on 8 vCPUs (AMD EPYC, Intel Xeon).", "rev-vdW-DF2 single point of a molecule in our DFT code, with a search for lower electronic states, 6 runs (2 to 5 atoms): 18 to 56 s each on 8 vCPUs (AMD EPYC, AMD EPYC 9755).", "RPBE single point of a molecule in our DFT code, with a search for lower electronic states, 6 runs (2 to 5 atoms): 9 to 31 s each on 8 vCPUs (AMD EPYC, AMD EPYC 9755).", "HSE06-D3(BJ) single point of a molecule in our DFT code, with a search for lower electronic states, 2 runs (2 atoms): 19 to 23 s each on 8 vCPUs (AMD EPYC).", "ωB97M-V single point of a molecule in our DFT code, with a search for lower electronic states, 2 runs (2 atoms): 66 to 90 s each on 8 vCPUs (AMD EPYC).", "HSE06-D3(BJ) single point of a molecule in our DFT code, with a search for lower electronic states (5 atoms): 34 s on 16 vCPUs (Intel Xeon).", "ωB97M-V single point of a molecule in our DFT code, with a search for lower electronic states (5 atoms): 75 s on 16 vCPUs (AMD EPYC).", "HSE06-D3(BJ) single point of a molecule in our DFT code, with a search for lower electronic states, 3 runs (5 atoms): 11 to 17 s each on one H200.", "ωB97M-V single point of a molecule in our DFT code, with a search for lower electronic states, 3 runs (5 atoms): 14 to 20 s each on one H200."]}